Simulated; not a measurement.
{"formula": "TiF4", "space_group": "Pnma", "property": "point defect", "of": {"defect": "Ta on Ti's site", "site": ["Ti", "4c", 0.0732, 0.25, 0.1434]}, "method": {"name": "r²SCAN+rVV10 supercell at one k-point, searched from several starting structures in PBEsol, relaxed in VASP, given its energies by single points in our DFT code, corrected for its size, and set against HSE06's band edges", "program": "VASP 6.6.1 for the supercells' structures, with our DFT code for their energies, our DFT code for the band edges and the permittivity, and pydefect 0.10.1 for the correction", "known_error": "Twenty donors' levels were 0.15 eV from measured ones on average, but the seven deeper than 0.1 eV were 0.4 off and the worst 1.4; formation energies were 0.5 eV off for Schottky and Frenkel pairs, nearly all in halides, and a like calculation of neutral oxygen vacancies was 0.8 eV off. All those tests but the oxygen vacancies' had VASP's energies for the supercells, and not our DFT code's. The cells weren't relaxed again in our DFT code, which would usually change the energies only slightly. A capture's relaxation and emission peak are more sensitive to that."}, "notes": ["Spin–orbit coupling is left out, though it is strong in the 5d shell of Ta, so any level or spin that involves that shell is less sure.", "The remaining notes are on the crystal's structure and ground state.", "A real form can lie above another if it is made at high pressure or temperature. DFT can also misrank two forms, as r²SCAN puts rutile above anatase, and hcp Co above bcc.", "The gap of a halide in r²SCAN+rVV10 is typically 25 to 35% too narrow, by our tests."], "caution": "Some of these results are doubtful; see the notes after them.", "structure": {"cell": {"a": 22.131, "b": 3.859, "c": 9.401}, "sites": [["Ti", "4c", 0.0732, 0.25, 0.1434], ["Ti", "4c", 0.0983, 0.25, 0.5522], ["Ti", "4c", 0.2366, 0.25, 0.297], ["F", "4c", 0.0242, 0.25, 0.6169], ["F", "4c", 0.0694, 0.25, 0.3549], ["F", "4c", 0.0895, 0.25, 0.9633], ["F", "4c", 0.1386, 0.25, 0.7114], ["F", "4c", 0.1606, 0.25, 0.1847], ["F", "4c", 0.1769, 0.25, 0.4511], ["F", "4c", 0.2715, 0.25, 0.7992], ["F", "4c", 0.2753, 0.25, 0.1348], ["F", "4c", 0.296, 0.25, 0.4189], ["F", "4c", 0.3997, 0.25, 0.0345], ["F", "4c", 0.4218, 0.25, 0.6605], ["F", "4c", 0.4943, 0.25, 0.365]], "relaxed_in": "r²SCAN+rVV10", "starting_structure": "a calculated one from the Materials Project"}, "values": {"host_band_gap_eV": 6.46, "stable_charges": [1, 0], "further_charges_may_be_stable": true, "transition_levels": [{"charges": "+1/0", "above_valence_band_eV": 4.85, "below_conduction_band_eV": 1.61, "kind": "electron localised at the defect"}], "formation_energy_with_fermi_level_at_valence_band_top_eV": {"+1": -5.03, "0": -0.18}, "formation_energy_with_fermi_level_in_mid_gap_eV": -1.8, "growth_for_these_energies": {"favours_the_defect": "most", "chemical_potentials_from_elements_at_0_K_eV": {"Ta": -3.14, "Ti": -4.0}, "in_equilibrium_with": ["solid TiF₃ from the Materials Project", "solid TaF₅ from the Materials Project"]}, "unpaired_electrons": {"+1": 0, "0": 1}, "capture_of_a_carrier": {"charge_before": 0, "captures": "hole", "zero_phonon_line_eV": 4.85, "relaxation_energy_eV": 1.41, "mean_phonon_energy_meV": 74, "huang_rhys_factor": 19.0, "classical_barrier_to_nonradiative_capture_eV": 2.11, "emission_peak_if_radiative_eV": 3.44, "emission_width_at_300_K_eV": 0.81}}, "ground_state": {"method": "r²SCAN+rVV10", "program": "our DFT code", "energy_above_hull_meV_per_atom": 9, "magnetic_order": "none"}, "notes_on_the_results": {"notes": ["Its formation energy is below zero at every Fermi level, so either the crystal takes up this defect in bulk, or a competing phase that would limit it isn't listed.", "Charges from +1 to −1 were calculated, in a supercell of 180 atoms whose images lie 9.4 Å apart. There, at one mean-value k-point, away from Γ, VASP relaxed twelve defect structures with PBEsol, and then, with r²SCAN+rVV10, the best at each charge that the defect held. A relaxation stops, often at its first step in the second functional, once it is predicted to gain under 4 meV more in the first or 8 meV in the second, and that gain is counted. One that runs out of steps may have up to 50 meV left. The size correction (after Kumagai and Oba) uses a static permittivity of 5 to 22 by axis. Of three sites it is on the one that is lowest at a charge of +1, by 0.02 and 0.07 eV in PBEsol. Its other charges were started only there, and on another site its levels may differ.", "Aligned by the mean electrostatic potential, HSE06's valence-band top lies 1.03 eV below r²SCAN+rVV10's, and its conduction-band bottom 0.65 eV above r²SCAN+rVV10's, whose gap is 4.78 eV with the supercell's settings. Unless it is said below, a deep level stays put while those edges move, so its depth changes by that edge's shift.", "The formation energies and levels are from single points in our DFT code with r²SCAN+rVV10, at the same k-point, on the structures that VASP relaxed: the perfect cell's and the defect's at charges of +1, 0 and −1, and also as the trapped electron distorts it. The elements' energies are our DFT code's too, as the chemical potentials are. The structures, the spins, the orbitals that decide which states count and the relaxation that follows a capture are VASP's. So are r²SCAN's own gap and band edges above, and the energy by which the perfect crystal traps a carrier, which therefore compares only roughly with the energies here.", "At the level (+1/0) the electron is localised on a single Ti (one with 6 F neighbours). Its energy is taken from the orbital that it fills, in the distorted cell with that orbital empty, since r²SCAN would spread it out, and moves with the conduction-band bottom from r²SCAN to HSE06. It isn't known whether the defect can turn negative, since no starting structure put a second electron into the first one's distortion.", "At a charge of +1, it has 6 F at 1.82 to 1.98 Å, where Ti had 6 F at 1.73 to 1.99 Å. At a charge of 0 the defect has the localised electron. 88% of its orbital is on one Ti. The Ti's 6 bonds to F, of 1.74 to 2.08 Å, lengthen by between 0.05 and 0.15 Å.", "At a charge of 0 the defect can capture a hole from the valence-band top, which frees 4.85 eV. The atoms then move, by 2.3 amu^½ Å in mass-weighted distance, and give 1.41 eV to phonons, so the emission peaks at 3.44 eV. Of that relaxation, 0.38 eV is the correction for the cell's size, mostly for the ions' polarisation beyond it. The motion and its forces are only those within the cell. By the forces that set off that motion, the phonons' mean energy is 74 meV, and so the Huang–Rhys factor is 19. That makes the band 0.76 eV wide at half its height in the cold, and 0.81 eV at 300 K. The two states' parabolas cross 2.1 eV up, which is the classical barrier to capture without light. Any error in HSE06's gap passes into these energies. Stiff modes rule the phonons' mean energy, so the Huang–Rhys factor is a lower bound. This isn't the light of a transition within Ta's own d or f shells, which wasn't calculated. The hole is taken from its band's edge, though by this method it first traps itself in this crystal, by 1.95 eV, which would lower the zero-phonon line by as much. In our tests in GaN, this method's emission peaks were 0.15 to 0.9 eV too low.", "Where Ta has a partly filled d or f shell, its levels are less sure, since r²SCAN misplaces such a shell. At a charge of −1 the extra electrons spread widely from each of the search's usual starting structures that settled in PBEsol, whose conduction band lies too low. So four distorted starting structures were relaxed again at a k-point where that band lies 0.08 eV higher. None gave a settled structure with those electrons localised in the gap. A DX centre isn't ruled out.", "By this method an electron also traps itself in the perfect crystal, by 1.07 eV, so no more than the rest of its depth binds it to the defect.", "F₂ is taken as no richer than at 1000 K and 1 bar, and all else is at 0 K. With the Fermi level less than 5.03 eV above the valence-band top its energy is below zero, so it would form until it had pushed the Fermi level back.", "Only the nearest neighbours are listed, so longer bonds may be left out. HSE06 often makes so wide a gap too narrow, by a few tenths of an eV or, in the widest, by over 2 eV, so levels may lie further from one edge or both than is given, and one just inside the true gap may be missed. The edges' error also passes into the formation energies of charged states, and of those with a shallow or localised carrier.", "The remaining notes are on the crystal's structure and ground state.", "The crystal lies 9 meV per atom above another structure of this formula, one from our own calculations in space group P-42_1m."]}, "run_times": {"this_property": ["Our DFT code, r²SCAN single point (60 atoms, 12 k-points): 35 s on 4 vCPUs (AMD EPYC).", "Our DFT code, r²SCAN single point (60 atoms, 48 k-points): 28 s on 16 vCPUs (AMD EPYC).", "Our DFT code, r²SCAN single point with band energies, 3 runs (60 atoms, 12 k-points): from 11 s (bands at 6 k-points) to 40 s (bands at 49 k-points) on 16 vCPUs (AMD EPYC), summing to 65 s.", "Our DFT code, HSE06 single point with band energies (60 atoms, 10 k-points, bands at 1 k-point): 3.5 min on 32 vCPUs (AMD EPYC).", "Our DFT code, r²SCAN single point with band energies (60 atoms, 24 k-points, bands at 4 k-points): 15 s on 16 vCPUs (AMD EPYC).", "Our DFT code, r²SCAN DFPT Γ-point phonons, permittivity and Born charges with their ground state (60 atoms, 12 k-points, further k-points of its own for the field's response): 4.1 min on 16 vCPUs (AMD EPYC).", "pydefect, finite-size charge corrections, 21 runs: 4 to 8 s each on 4 vCPUs, summing to 1.7 min.", "Our DFT code, r²SCAN+rVV10 single point, 4 runs (180 atoms, 1 k-point): from 83 s to 5.8 min (charged cell) on 4 vCPUs (Intel Xeon), summing to 16 min.", "Our DFT code, r²SCAN+rVV10 single point (180 atoms, 1 k-point, spin-polarised): 1.7 min on 16 vCPUs (Intel Xeon).", "Our DFT code, r²SCAN+rVV10 single point with band energies, 2 runs (60 atoms, 24 k-points): 2.8 min (bands at 13 k-points) and 6.3 min (bands at 4 k-points) on 4 vCPUs (Intel Xeon).", "Its runs, timed or not, include those on the perfect crystal, and any on an element, but not those behind its hull of competing phases."]}}